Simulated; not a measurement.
{"material": "PdGe on AlAs(001)", "family": "semiconductors under one contact", "design": {"semiconductor": "AlAs", "face": "(001)", "contact": "PdGe"}, "name": "PdGe on AlAs(001)", "semiconductor": "AlAs", "semiconductor_face": "(001)", "contact": "PdGe", "contact_structure": "MnP type", "contact_space_group": "Pnma", "spin": "none, so any magnetic order is left out", "terminating_element": null, "segregated_element": null, "method": "Periodic cells of alternating semiconductor and contact, each with two interfaces and its own orientation of the contact, which takes the strain. The learned potential PET-MAD chose each cell's endings and arrangement. Our DFT code then relaxed all but the semiconductor's middle in r²SCAN (PAW, 480 eV). A barrier joins r²SCAN's Fermi level to the bulk's HSE06 band edges through the electrostatic potential in that middle, with spin–orbit coupling in the valence edge. It and the interface energy are means of the cell's two interfaces. The interface energy is against the bulk semiconductor and the strained contact, whose strain energy is the learned potential's, at the chemical potentials given, and against the pure element for any added atoms. A relaxation has settled once its forces are under 0.12 eV/Å and the next step promises under 0.03 eV, or once they are under 0.35 eV/Å and two steps have gained under 0.03 eV.", "check_against_measurements": {"summary": "The calculated electron barriers were compared with 84 published values, for cleanly laid metals and a few silicides on 16 semiconductors, and their difference between two semiconductors under one contact was 0.42 eV off (root mean square), or 0.38 eV without two partly finished cases. Diamond, SiC, GaN and ZnO were then set aside, as their barriers had been 0.6 to 1.2 eV off in separate checks of changing the contact, and on the other eleven it was 0.30 eV off, against 0.58 eV for predicting none, with barriers that were 0.16 eV too low on average, and nearly 0.4 eV on ZnS, ZnTe and CdTe. The difference between two contacts on one III–V crystal was worse than predicting none, and so was that between two nitrides or other such compounds on Si or Ge. On Ge, counting a later comparison, six of the seven contacts that were calculated under 0.35 eV measure 0.49 to 0.60. The ordered alloys, InAs, GaSb, AlSb, AlP, BP, BAs, BeTe, CdSe, the polar faces of CdS, compound contacts on any of these but Si and Ge, hole barriers, interface energies and the effect of changing the face are unchecked.", "properties": {"electron barrier": {"bar": "missed, with an error in a change of 0.42 eV, against a bar of 0.40 and 1.50 for predicting no change, once two partly finished cases are counted", "least_change_taken_as_resolved": "0.45 eV"}}, "failed": {"a barrier's change between two contacts on one III–V crystal": "an error in a change of 0.22 eV, against a bar of 0.40 and 0.17 for predicting no change", "a barrier's change between two nitrides or other such compounds on Si or Ge": "an error in a change of 0.36 eV, against a bar of 0.40 and 0.26 for predicting no change"}}, "notes": ["arsenic's chemical potential is against its layers as r²SCAN relaxed them, which lie much further apart than in grey arsenic", "every interface is clean and at 0 K; the search lets the outer 3 to 4 Å of each crystal mix, which for a reactive metal can take up most or all of the contact, as that may be only 11 Å thick", "the search is short and can miss the lowest arrangement, and the barriers have no image lowering or band bending", "the k-mesh is shifted to leave out the zone's centre, so states at a band's very edge aren't sampled; a negative barrier means that the Fermi level lies in the band, and its size is rough", "VASP supplied the band edges' small steps from the k-mesh to the true extrema, and the spin–orbit shift"], "electron_barrier_eV": 0.94, "hole_barrier_eV": 1.06, "hse06_band_gap_eV": 1.99, "interface_energy_J_per_m2": 0.85, "values_are": "means over the cells", "cells_without_a_result": 0, "barrier_standard_error_eV": 0.08, "barrier_standard_error_is": "from the 0.14 eV by which such a contact's cells usually scatter", "chemical_potentials_against_the_elements_eV": {"Al": -0.63, "As": -0.63, "Pd": -0.42, "Ge": -0.42}, "cells": [{"contact_face": "(001)", "contact_strains_percent": [6.4, -1.8], "area_angstrom2": 64.4, "formula": "Al40As36Ge30Pd40", "electron_barrier_eV": 0.87, "hole_barrier_eV": 1.12, "interface_energy_J_per_m2": 0.83, "k_mesh": [6, 2, 1], "largest_force_eV_per_angstrom": 0.092, "relaxation_settled": true, "thickest_mixed_layer_angstrom": 0.9, "contact_atoms": 70, "contact_atoms_over_3.6_angstrom_from_the_semiconductors": 42, "structure_from_the_learned_potential": {"lattice_angstrom": [[4.014, 4.014, 0.0], [-8.028, 8.028, 0.0], [1.566, -5.126, 44.023]], "species": ["Pd", "Pd", "Pd", "Ge", "Ge", "Ge", "Ge", "Ge", "Ge", "Pd", "Pd", "Pd", "Pd", "Pd", "Pd", "Al", "Al", "Pd", "Al", "Pd", "Al", "As", "As", "As", "As", "Al", "Al", "Al", "Al", "As", "As", "As", "As", "Al", "Al", "Al", "Al", "As", "As", "As", "As", "Al", "Al", "Al", "Al", "As", "As", "As", "As", "Al", "Al", "Al", "Al", "As", "As", "As", "As", "Al", "Al", "Al", "Al", "As", "As", "As", "As", "Al", "Al", "Al", "Al", "As", "As", "As", "As", "Al", "Al", "Al", "Al", "As", "As", "As", "As", "Al", "Al", "Al", "Al", "As", "As", "As", "As", "Al", "Pd", "Al", "Pd", "Al", "Al", "Pd", "Pd", "Pd", "Pd", "Pd", "Pd", "Ge", "Ge", "Ge", "Ge", "Ge", "Ge", "Pd", "Pd", "Pd", "Pd", "Pd", "Pd", "Ge", "Ge", "Ge", "Ge", "Ge", "Ge", "Pd", "Pd", "Pd", "Pd", "Pd", "Pd", "Ge", "Ge", "Ge", "Ge", "Ge", "Ge", "Pd", "Pd", "Pd", "Pd", "Pd", "Pd", "Ge", "Ge", "Ge", "Ge", "Ge", "Ge", "Pd", "Pd", "Pd"], "cartesian_positions_angstrom": [[1.276, 4.573, -17.179], [-1.443, 7.293, -17.096], [-4.093, 9.888, -16.953], [-2.9, 3.053, -16.566], [-5.508, 5.822, -16.348], [-0.195, 0.488, -16.364], [0.005, 3.297, -15.475], [-2.672, 5.976, -15.347], [-5.326, 8.836, -15.028], [-0.13, 5.826, -14.813], [2.422, 3.33, -14.73], [-2.64, 8.432, -14.604], [-2.153, 3.798, -14.296], [0.447, 1.254, -14.045], [-4.874, 6.568, -13.97], [-3.414, 10.798, -13.607], [-0.402, 8.051, -13.144], [1.945, 5.445, -12.777], [-0.119, 4.142, -12.753], [-2.06, 6.121, -12.724], [-3.667, 8.088, -12.367], [0.169, 2.009, -11.562], [-4.277, 5.922, -11.343], [0.059, 6.314, -11.3], [-4.011, 10.17, -11.257], [-1.816, 1.963, -10.051], [-2.077, 5.974, -10.008], [1.99, 2.02, -9.924], [-2.116, 10.054, -9.764], [-1.983, 3.974, -8.598], [2.007, 4.041, -8.542], [-2.03, 7.96, -8.515], [-6.018, 8.076, -8.452], [-3.994, 3.975, -7.14], [-0.003, 4.043, -7.122], [3.992, 4.036, -7.071], [-4.004, 8.014, -7.047], [-0.004, 2.037, -5.686], [0.002, 6.021, -5.682], [-4.015, 5.98, -5.692], [-4.011, 10.043, -5.673], [-2.007, 10.034, -4.257], [2.007, 2.007, -4.257], [-2.007, 2.007, -4.257], [-2.007, 6.021, -4.257], [-6.021, 8.028, -2.838], [2.007, 4.014, -2.838], [-2.007, 4.014, -2.838], [-2.007, 8.028, -2.838], [0.0, 8.028, -1.419], [-4.014, 8.028, -1.419], [0.0, 0.0, -1.419], [0.0, 4.014, -1.419], [-4.014, 6.021, 0.0], [-4.014, 10.034, 0.0], [0.0, 2.007, 0.0], [0.0, 6.021, 0.0], [-2.007, 2.007, 1.419], [-2.007, 6.021, 1.419], [-2.007, 10.034, 1.419], [2.007, 2.007, 1.419], [-2.007, 4.014, 2.838], [-2.007, 8.028, 2.838], [-6.021, 8.028, 2.838], [2.007, 4.014, 2.838], [0.0, 0.0, 4.257], [0.0, 4.014, 4.257], [-4.014, 4.014, 4.257], [-4.014, 8.028, 4.257], [-0.001, 2.005, 5.682], [0.04, 6.021, 5.692], [-4.023, 6.018, 5.673], [-4.044, 10.038, 5.686], [-1.994, 6.013, 7.047], [-6.042, 6.045, 7.07], [1.978, 2.014, 7.121], [2.045, 6.004, 7.139], [-2.058, 8.027, 8.451], [-1.941, 4.039, 8.516], [-6.05, 8.03, 8.542], [2.048, 3.992, 8.598], [-4.036, 4.125, 9.761], [-4.029, 8.049, 9.92], [0.047, 4.089, 10.005], [-3.971, 11.85, 10.052], [-4.152, 6.021, 11.252], [-0.288, 1.952, 11.301], [0.107, 6.285, 11.34], [-4.012, 9.864, 11.565], [-2.065, 5.68, 12.353], [-0.104, 4.07, 12.729], [1.881, 2.135, 12.748], [-7.443, 8.088, 12.773], [-2.023, 2.41, 13.147], [-4.776, 5.425, 13.601], [-0.546, 6.886, 13.959], [-3.257, 9.589, 14.049], [2.229, 4.16, 14.294], [-2.412, 4.654, 14.591], [-5.33, 7.611, 14.736], [0.204, 2.133, 14.811], [-2.81, 7.333, 15.032], [0.047, 4.683, 15.34], [-5.298, 10.031, 15.482], [-2.487, 10.229, 16.37], [0.199, 7.52, 16.339], [2.98, 4.902, 16.566], [-3.854, 6.097, 16.96], [-1.271, 3.45, 17.079], [-6.57, 8.755, 17.188], [-1.88, 8.115, 17.674], [-4.568, 10.772, 17.864], [0.779, 5.426, 17.769], [-1.811, 5.57, 18.372], [-4.404, 8.159, 18.394], [0.856, 2.879, 18.436], [-4.629, 5.36, 19.411], [-7.307, 8.042, 19.58], [-1.968, 2.707, 19.488], [-0.528, 6.823, 20.102], [-3.154, 9.446, 20.129], [2.137, 4.158, 20.15], [-2.541, 4.82, 20.808], [-5.165, 7.441, 20.832], [0.122, 2.155, 20.857], [-2.607, 7.364, 21.484], [-5.293, 10.042, 21.431], [0.025, 4.726, 21.48], [0.214, 7.534, 22.532], [-2.436, 10.196, 22.57], [2.86, 4.89, 22.575], [-3.867, 6.065, 23.201], [-6.585, 8.786, 23.154], [-1.258, 3.458, 23.209], [-1.86, 8.069, 23.906], [-4.577, 10.788, 23.858], [0.75, 5.46, 23.917], [-1.792, 5.532, 24.623], [-4.465, 8.201, 24.457], [0.871, 2.866, 24.509], [-4.588, 5.31, 25.64], [-7.329, 8.066, 25.578], [-2.001, 2.717, 25.652], [-0.528, 6.796, 26.353], [-3.186, 9.484, 26.165], [2.162, 4.133, 26.235]]}, "structure_relaxed_in_r2scan": {"lattice_angstrom": [[4.014, 4.014, 0.0], [-8.028, 8.028, 0.0], [1.544, -5.138, 43.974]], "species": ["Pd", "Pd", "Pd", "Ge", "Ge", "Ge", "Ge", "Ge", "Ge", "Pd", "Pd", "Pd", "Pd", "Pd", "Pd", "Al", "Al", "Pd", "Al", "Pd", "Al", "As", "As", "As", "As", "Al", "Al", "Al", "Al", "As", "As", "As", "As", "Al", "Al", "Al", "Al", "As", "As", "As", "As", "Al", "Al", "Al", "Al", "As", "As", "As", "As", "Al", "Al", "Al", "Al", "As", "As", "As", "As", "Al", "Al", "Al", "Al", "As", "As", "As", "As", "Al", "Al", "Al", "Al", "As", "As", "As", "As", "Al", "Al", "Al", "Al", "As", "As", "As", "As", "Al", "Al", "Al", "Al", "As", "As", "As", "As", "Al", "Pd", "Al", "Pd", "Al", "Al", "Pd", "Pd", "Pd", "Pd", "Pd", "Pd", "Ge", "Ge", "Ge", "Ge", "Ge", "Ge", "Pd", "Pd", "Pd", "Pd", "Pd", "Pd", "Ge", "Ge", "Ge", "Ge", "Ge", "Ge", "Pd", "Pd", "Pd", "Pd", "Pd", "Pd", "Ge", "Ge", "Ge", "Ge", "Ge", "Ge", "Pd", "Pd", "Pd", "Pd", "Pd", "Pd", "Ge", "Ge", "Ge", "Ge", "Ge", "Ge", "Pd", "Pd", "Pd"], "cartesian_positions_angstrom": [[1.288, 4.57, -17.142], [-1.396, 7.246, -17.049], [-4.089, 9.908, -16.938], [-2.868, 3.065, -16.563], [-5.525, 5.79, -16.364], [-0.207, 0.471, -16.343], [0.019, 3.255, -15.464], [-2.667, 5.949, -15.338], [-5.366, 8.833, -15.088], [-0.073, 5.779, -14.787], [2.415, 3.346, -14.693], [-2.668, 8.469, -14.589], [-2.155, 3.766, -14.246], [0.442, 1.243, -14.002], [-4.874, 6.571, -13.984], [-3.422, 10.8, -13.597], [-0.428, 8.116, -13.157], [1.935, 5.388, -12.73], [-0.133, 4.119, -12.723], [-2.029, 6.164, -12.78], [-3.689, 8.086, -12.352], [0.144, 2.01, -11.508], [-4.246, 5.906, -11.316], [0.065, 6.362, -11.311], [-4.006, 10.171, -11.246], [-1.839, 1.96, -10.042], [-2.065, 5.974, -10.033], [1.992, 2.028, -9.928], [-2.107, 10.051, -9.775], [-1.984, 3.978, -8.593], [2.008, 4.038, -8.527], [-2.03, 7.958, -8.517], [-6.025, 8.077, -8.456], [-3.998, 3.984, -7.146], [-0.006, 4.041, -7.124], [3.996, 4.037, -7.076], [-4.01, 8.016, -7.065], [-0.004, 2.038, -5.677], [0.002, 6.024, -5.679], [-4.016, 5.987, -5.687], [-4.011, 10.042, -5.671], [-2.007, 10.034, -4.257], [2.007, 2.007, -4.257], [-2.007, 2.007, -4.257], [-2.007, 6.021, -4.257], [-6.021, 8.028, -2.838], [2.007, 4.014, -2.838], [-2.007, 4.014, -2.838], [-2.007, 8.028, -2.838], [0.0, 8.028, -1.419], [-4.014, 8.028, -1.419], [0.0, 0.0, -1.419], [0.0, 4.014, -1.419], [-4.014, 6.021, 0.0], [-4.014, 10.034, 0.0], [0.0, 2.007, 0.0], [0.0, 6.021, 0.0], [-2.007, 2.007, 1.419], [-2.007, 6.021, 1.419], [-2.007, 10.034, 1.419], [2.007, 2.007, 1.419], [-2.007, 4.014, 2.838], [-2.007, 8.028, 2.838], [-6.021, 8.028, 2.838], [2.007, 4.014, 2.838], [0.0, 0.0, 4.257], [0.0, 4.014, 4.257], [-4.014, 4.014, 4.257], [-4.014, 8.028, 4.257], [-0.004, 2.005, 5.681], [0.033, 6.023, 5.689], [-4.021, 6.019, 5.673], [-4.045, 10.04, 5.679], [-1.996, 6.019, 7.068], [-6.044, 6.041, 7.079], [1.979, 2.016, 7.128], [2.037, 6.008, 7.15], [-2.059, 8.035, 8.461], [-1.939, 4.04, 8.523], [-6.045, 8.03, 8.532], [2.041, 3.994, 8.599], [-4.032, 4.119, 9.781], [-4.035, 8.047, 9.936], [0.046, 4.076, 10.041], [-3.966, 11.878, 10.048], [-4.152, 6.018, 11.255], [-0.342, 1.945, 11.321], [0.113, 6.26, 11.323], [-4.014, 9.897, 11.518], [-2.065, 5.695, 12.358], [-0.142, 4.04, 12.79], [1.904, 2.151, 12.731], [-7.388, 8.108, 12.736], [-2.098, 2.438, 13.167], [-4.78, 5.437, 13.609], [-0.553, 6.89, 13.99], [-3.257, 9.607, 14.024], [2.26, 4.165, 14.258], [-2.446, 4.683, 14.6], [-5.352, 7.624, 14.714], [0.25, 2.081, 14.798], [-2.81, 7.384, 15.104], [0.077, 4.681, 15.346], [-5.266, 10.024, 15.488], [-2.476, 10.248, 16.37], [0.234, 7.538, 16.373], [2.97, 4.882, 16.574], [-3.879, 6.108, 16.958], [-1.226, 3.416, 17.054], [-6.565, 8.748, 17.175], [-1.888, 8.108, 17.66], [-4.546, 10.754, 17.857], [0.772, 5.436, 17.764], [-1.83, 5.542, 18.384], [-4.419, 8.141, 18.427], [0.848, 2.842, 18.468], [-4.634, 5.36, 19.419], [-7.313, 8.059, 19.558], [-1.953, 2.695, 19.483], [-0.533, 6.814, 20.094], [-3.173, 9.456, 20.133], [2.144, 4.14, 20.137], [-2.53, 4.797, 20.808], [-5.19, 7.46, 20.83], [0.124, 2.138, 20.869], [-2.61, 7.36, 21.474], [-5.296, 10.054, 21.443], [0.041, 4.722, 21.48], [0.206, 7.523, 22.513], [-2.457, 10.182, 22.536], [2.858, 4.859, 22.551], [-3.896, 6.077, 23.174], [-6.592, 8.782, 23.123], [-1.242, 3.432, 23.192], [-1.877, 8.068, 23.884], [-4.579, 10.772, 23.854], [0.759, 5.447, 23.896], [-1.799, 5.524, 24.583], [-4.496, 8.198, 24.445], [0.868, 2.844, 24.503], [-4.579, 5.322, 25.576], [-7.301, 8.053, 25.524], [-1.982, 2.719, 25.611], [-0.534, 6.797, 26.337], [-3.174, 9.442, 26.148], [2.136, 4.132, 26.22]]}}, {"contact_face": "(001)", "contact_strains_percent": [-1.8, -4.2], "area_angstrom2": 96.7, "formula": "Al48As42Ge50Pd64", "electron_barrier_eV": 0.9, "hole_barrier_eV": 1.1, "interface_energy_J_per_m2": 0.81, "rough_electron_barriers_at_the_semiconductors_upper_and_lower_faces_from_the_field_in_its_middle_eV": [0.95, 0.84], "depth_of_the_deepest_atom_whose_bonding_differs_from_the_bulks_angstrom": 4.2, "k_mesh": [6, 2, 1], "largest_force_eV_per_angstrom": 0.037, "relaxation_settled": true, "thickest_mixed_layer_angstrom": 0.9, "contact_atoms": 114, "contact_atoms_over_3.6_angstrom_from_the_semiconductors": 79, "structure_from_the_learned_potential": {"lattice_angstrom": [[4.014, 4.014, 0.0], [-12.041, 12.041, 0.0], [-1.644, 1.263, 39.48]], "species": ["Pd", "Pd", "Pd", "Pd", "Pd", "Ge", "Ge", "Ge", "Ge", "Ge", "Ge", "Ge", "Ge", "Ge", "Ge", "Pd", "Pd", "Pd", "Pd", "Pd", "Pd", "Pd", "Pd", "Pd", "Pd", "Al", "Al", "Al", "Al", "Al", "Pd", "Pd", "Al", "As", "As", "As", "As", "As", "As", "Al", "Al", "Al", "Al", "Al", "Al", "As", "As", "As", "As", "As", "As", "Al", "Al", "Al", "Al", "Al", "Al", "As", "As", "As", "As", "As", "As", "Al", "Al", "Al", "Al", "Al", "Al", "As", "As", "As", "As", "As", "As", "Al", "Al", "Al", "Al", "Al", "Al", "As", "As", "As", "As", "As", "As", "Al", "Al", "Al", "Al", "Al", "Al", "As", "As", "As", "As", "As", "As", "Al", "Al", "Al", "Al", "Al", "Al", "As", "As", "As", "As", "As", "As", "Al", "Pd", "Pd", "Al", "Al", "Al", "Al", "Al", "Pd", "Pd", "Pd", "Pd", "Pd", "Pd", "Pd", "Pd", "Pd", "Pd", "Ge", "Ge", "Ge", "Ge", "Ge", "Ge", "Ge", "Ge", "Ge", "Ge", "Pd", "Pd", "Pd", "Pd", "Pd", "Pd", "Pd", "Pd", "Pd", "Pd", "Ge", "Ge", "Ge", "Ge", "Ge", "Ge", "Ge", "Ge", "Ge", "Ge", "Pd", "Pd", "Pd", "Pd", "Pd", "Pd", "Pd", "Pd", "Pd", "Pd", "Ge", "Ge", "Ge", "Ge", "Ge", "Ge", "Ge", "Ge", "Ge", "Ge", "Pd", "Pd", "Pd", "Pd", "Pd", "Pd", "Pd", "Pd", "Pd", "Pd", "Ge", "Ge", "Ge", "Ge", "Ge", "Ge", "Ge", "Ge", "Ge", "Ge", "Pd", "Pd", "Pd", "Pd", "Pd"], "cartesian_positions_angstrom": [[-6.711, 12.843, -14.594], [0.568, 5.613, -14.516], [3.032, 3.126, -14.567], [-4.137, 10.353, -14.409], [-1.789, 8.064, -14.336], [0.587, 3.192, -13.759], [-6.623, 10.431, -13.662], [-9.096, 12.743, -13.704], [-4.289, 7.895, -13.559], [-1.879, 5.515, -13.508], [-9.456, 10.076, -12.916], [-2.079, 2.826, -12.819], [-11.777, 12.387, -12.818], [-7.004, 7.753, -12.589], [-0.802, 8.862, -12.177], [-5.458, 11.75, -11.986], [1.902, 4.345, -11.992], [-7.836, 14.045, -11.964], [-0.319, 6.446, -11.839], [-3.308, 9.406, -11.762], [-0.047, 2.338, -11.486], [-7.577, 9.843, -11.371], [-9.767, 12.009, -11.357], [-4.903, 7.117, -11.208], [-2.547, 4.702, -11.177], [-2.415, 7.107, -10.582], [-9.839, 14.233, -10.206], [-5.299, 9.927, -10.169], [-6.066, 13.786, -10.114], [1.972, 5.914, -9.9], [3.905, 4.12, -9.818], [-0.019, 4.493, -9.752], [-2.413, 9.936, -9.555], [-2.271, 4.007, -8.664], [-9.801, 11.922, -8.699], [-5.968, 8.096, -8.572], [-5.926, 11.87, -8.602], [-2.051, 7.928, -8.311], [1.937, 3.729, -8.309], [-11.893, 12.072, -7.186], [-0.247, 4.049, -7.146], [-8.006, 8.077, -7.12], [-7.9, 12.023, -7.127], [-4.071, 8.021, -7.002], [-0.038, 8.018, -7.011], [-8.023, 10.052, -5.682], [-7.997, 14.064, -5.742], [-4.026, 6.012, -5.635], [-4.013, 10.078, -5.682], [-0.008, 2.015, -5.736], [-0.008, 5.99, -5.666], [-6.021, 6.021, -4.257], [-6.021, 10.034, -4.257], [-2.007, 2.007, -4.257], [-2.007, 6.021, -4.257], [-10.034, 10.034, -4.257], [2.007, 2.007, -4.257], [-6.021, 8.028, -2.838], [-6.021, 12.041, -2.838], [-2.007, 4.014, -2.838], [-2.007, 8.028, -2.838], [-10.034, 12.041, -2.838], [2.007, 4.014, -2.838], [-4.014, 4.014, -1.419], [-4.014, 8.028, -1.419], [0.0, 0.0, -1.419], [0.0, 4.014, -1.419], [-8.028, 8.028, -1.419], [-8.028, 12.041, -1.419], [-4.014, 6.021, 0.0], [-4.014, 10.034, 0.0], [0.0, 2.007, 0.0], [0.0, 6.021, 0.0], [-8.028, 10.034, 0.0], [-8.028, 14.048, 0.0], [-2.007, 2.007, 1.419], [-2.007, 6.021, 1.419], [-10.034, 10.034, 1.419], [2.007, 2.007, 1.419], [-6.021, 6.021, 1.419], [-6.021, 10.034, 1.419], [-2.007, 4.014, 2.838], [-2.007, 8.028, 2.838], [-10.034, 12.041, 2.838], [2.007, 4.014, 2.838], [-6.021, 8.028, 2.838], [-6.021, 12.041, 2.838], [0.0, 0.0, 4.257], [0.0, 4.014, 4.257], [-8.028, 8.028, 4.257], [-8.028, 12.041, 4.257], [-4.014, 4.014, 4.257], [-4.014, 8.028, 4.257], [-0.03, 2.025, 5.7], [0.043, 6.02, 5.708], [-8.087, 10.036, 5.712], [-8.042, 14.055, 5.713], [-3.92, 6.016, 5.638], [-4.076, 10.018, 5.657], [-1.973, 9.912, 6.872], [-6.091, 9.904, 7.104], [1.966, 2.077, 7.1], [-10.088, 10.199, 7.171], [-1.951, 5.881, 7.137], [-1.989, 2.139, 7.2], [-5.757, 12.016, 8.344], [-1.9, 8.002, 8.318], [2.005, 4.079, 8.492], [-6.078, 7.725, 8.474], [-9.974, 12.204, 8.678], [-2.105, 4.073, 8.805], [-3.926, 8.406, 9.496], [-5.899, 9.935, 9.797], [-6.395, 13.894, 9.811], [0.034, 4.446, 9.949], [-7.858, 11.936, 10.013], [-3.973, 11.665, 10.134], [3.49, 3.864, 10.406], [-1.274, 8.651, 10.598], [-5.324, 7.12, 11.139], [-2.922, 4.845, 11.215], [-10.247, 12.151, 11.309], [-0.569, 2.308, 11.428], [-8.089, 9.793, 11.464], [-3.61, 9.54, 11.715], [-0.57, 6.542, 11.776], [-8.15, 14.027, 12.035], [-5.939, 11.727, 12.004], [1.389, 4.423, 12.064], [-3.008, 7.08, 12.205], [1.464, 2.058, 12.736], [-5.956, 9.235, 12.612], [-1.049, 4.336, 12.817], [-8.345, 11.703, 12.951], [-3.777, 4.153, 13.51], [-6.115, 6.537, 13.501], [-10.956, 11.384, 13.692], [-1.392, 1.698, 13.76], [-8.672, 8.896, 13.745], [-4.552, 10.409, 14.398], [-2.291, 8.088, 14.372], [2.67, 3.238, 14.558], [-7.06, 12.977, 14.608], [0.168, 5.739, 14.529], [-9.033, 10.895, 15.341], [0.606, 1.286, 15.251], [-1.859, 3.724, 15.247], [-4.252, 6.041, 15.143], [-6.629, 8.467, 15.167], [-9.007, 13.357, 16.131], [0.635, 3.752, 16.008], [-1.834, 6.181, 15.977], [-4.184, 8.483, 15.965], [-6.529, 10.906, 15.986], [-6.288, 13.601, 17.032], [3.341, 4.019, 16.983], [0.886, 6.44, 16.946], [-1.524, 8.823, 16.858], [-3.887, 11.191, 16.859], [-10.267, 12.057, 17.799], [-0.658, 2.485, 17.718], [-3.094, 4.906, 17.715], [-5.454, 7.255, 17.708], [-7.799, 9.626, 17.734], [-8.266, 14.085, 18.546], [1.354, 4.479, 18.482], [-1.081, 6.907, 18.474], [-3.455, 9.275, 18.466], [-5.776, 11.61, 18.494], [-8.268, 11.59, 19.282], [1.294, 2.007, 19.264], [-1.128, 4.437, 19.253], [-3.525, 6.827, 19.299], [-5.883, 9.182, 19.323], [-10.972, 11.312, 20.246], [-1.383, 1.752, 20.183], [-3.817, 4.158, 20.193], [-6.193, 6.548, 20.189], [-8.545, 8.911, 20.203], [-6.979, 12.831, 20.998], [2.576, 3.299, 20.954], [0.162, 5.698, 20.966], [-2.265, 8.127, 21.006], [-4.611, 10.478, 21.048], [-9.002, 10.835, 21.765], [0.592, 1.281, 21.7], [-1.86, 3.706, 21.725], [-4.262, 6.111, 21.764], [-6.618, 8.474, 21.803], [-8.988, 13.334, 22.459], [0.613, 3.735, 22.494], [-1.784, 6.164, 22.53], [-4.169, 8.556, 22.648], [-6.555, 10.924, 22.626], [-6.298, 13.562, 23.486], [3.338, 4.015, 23.369], [0.896, 6.423, 23.447], [-1.538, 8.868, 23.505], [-3.829, 11.238, 23.561], [-10.242, 12.027, 24.187], [-0.66, 2.44, 24.199], [-3.079, 4.89, 24.223], [-5.392, 7.258, 24.349], [-7.893, 9.704, 24.332]]}, "structure_relaxed_in_r2scan": {"lattice_angstrom": [[4.014, 4.014, 0.0], [-12.041, 12.041, 0.0], [-1.552, 1.229, 39.364]], "species": ["Pd", "Pd", "Pd", "Pd", "Pd", "Ge", "Ge", "Ge", "Ge", "Ge", "Ge", "Ge", "Ge", "Ge", "Ge", "Pd", "Pd", "Pd", "Pd", "Pd", "Pd", "Pd", "Pd", "Pd", "Pd", "Al", "Al", "Al", "Al", "Al", "Pd", "Pd", "Al", "As", "As", "As", "As", "As", "As", "Al", "Al", "Al", "Al", "Al", "Al", "As", "As", "As", "As", "As", "As", "Al", "Al", "Al", "Al", "Al", "Al", "As", "As", "As", "As", "As", "As", "Al", "Al", "Al", "Al", "Al", "Al", "As", "As", "As", "As", "As", "As", "Al", "Al", "Al", "Al", "Al", "Al", "As", "As", "As", "As", "As", "As", "Al", "Al", "Al", "Al", "Al", "Al", "As", "As", "As", "As", "As", "As", "Al", "Al", "Al", "Al", "Al", "Al", "As", "As", "As", "As", "As", "As", "Al", "Pd", "Pd", "Al", "Al", "Al", "Al", "Al", "Pd", "Pd", "Pd", "Pd", "Pd", "Pd", "Pd", "Pd", "Pd", "Pd", "Ge", "Ge", "Ge", "Ge", "Ge", "Ge", "Ge", "Ge", "Ge", "Ge", "Pd", "Pd", "Pd", "Pd", "Pd", "Pd", "Pd", "Pd", "Pd", "Pd", "Ge", "Ge", "Ge", "Ge", "Ge", "Ge", "Ge", "Ge", "Ge", "Ge", "Pd", "Pd", "Pd", "Pd", "Pd", "Pd", "Pd", "Pd", "Pd", "Pd", "Ge", "Ge", "Ge", "Ge", "Ge", "Ge", "Ge", "Ge", "Ge", "Ge", "Pd", "Pd", "Pd", "Pd", "Pd", "Pd", "Pd", "Pd", "Pd", "Pd", "Ge", "Ge", "Ge", "Ge", "Ge", "Ge", "Ge", "Ge", "Ge", "Ge", "Pd", "Pd", "Pd", "Pd", "Pd"], "cartesian_positions_angstrom": [[-6.748, 12.827, -14.575], [0.518, 5.619, -14.491], [2.904, 3.224, -14.484], [-4.298, 10.452, -14.38], [-1.845, 8.063, -14.222], [0.482, 3.21, -13.75], [-6.768, 10.418, -13.698], [-9.138, 12.808, -13.699], [-4.337, 8.012, -13.526], [-1.884, 5.552, -13.493], [-9.508, 10.118, -12.952], [-2.13, 2.868, -12.846], [-11.863, 12.425, -12.735], [-7.12, 7.803, -12.622], [-0.664, 9.076, -12.256], [-5.64, 11.795, -12.004], [1.806, 4.442, -11.943], [-7.874, 13.991, -11.898], [-0.395, 6.579, -11.837], [-3.294, 9.459, -11.702], [-0.065, 2.45, -11.409], [-7.695, 9.846, -11.316], [-9.844, 11.986, -11.328], [-5.023, 7.324, -11.144], [-2.455, 4.653, -11.109], [-2.501, 7.124, -10.613], [-9.818, 14.153, -10.149], [-5.37, 9.944, -10.265], [-6.119, 13.765, -10.096], [1.948, 6.042, -9.906], [3.808, 4.16, -9.858], [-0.006, 4.632, -9.694], [-2.269, 9.941, -9.543], [-2.244, 4.066, -8.578], [-9.842, 11.883, -8.656], [-5.968, 8.138, -8.54], [-5.913, 11.854, -8.589], [-2.053, 7.917, -8.32], [1.909, 3.676, -8.304], [-11.928, 12.07, -7.201], [-0.228, 4.061, -7.114], [-8.01, 8.071, -7.115], [-7.898, 12.009, -7.135], [-4.066, 8.034, -7.004], [-0.051, 8.007, -7.002], [-8.019, 10.047, -5.671], [-8.0, 14.057, -5.739], [-4.024, 6.014, -5.634], [-4.01, 10.079, -5.664], [-0.011, 2.013, -5.725], [-0.005, 5.998, -5.637], [-6.021, 6.021, -4.257], [-6.021, 10.034, -4.257], [-2.007, 2.007, -4.257], [-2.007, 6.021, -4.257], [-10.034, 10.034, -4.257], [2.007, 2.007, -4.257], [-6.021, 8.028, -2.838], [-6.021, 12.041, -2.838], [-2.007, 4.014, -2.838], [-2.007, 8.028, -2.838], [-10.034, 12.041, -2.838], [2.007, 4.014, -2.838], [-4.014, 4.014, -1.419], [-4.014, 8.028, -1.419], [0.0, 0.0, -1.419], [0.0, 4.014, -1.419], [-8.028, 8.028, -1.419], [-8.028, 12.041, -1.419], [-4.014, 6.021, 0.0], [-4.014, 10.034, 0.0], [0.0, 2.007, 0.0], [0.0, 6.021, 0.0], [-8.028, 10.034, 0.0], [-8.028, 14.048, 0.0], [-2.007, 2.007, 1.419], [-2.007, 6.021, 1.419], [-10.034, 10.034, 1.419], [2.007, 2.007, 1.419], [-6.021, 6.021, 1.419], [-6.021, 10.034, 1.419], [-2.007, 4.014, 2.838], [-2.007, 8.028, 2.838], [-10.034, 12.041, 2.838], [2.007, 4.014, 2.838], [-6.021, 8.028, 2.838], [-6.021, 12.041, 2.838], [0.0, 0.0, 4.257], [0.0, 4.014, 4.257], [-8.028, 8.028, 4.257], [-8.028, 12.041, 4.257], [-4.014, 4.014, 4.257], [-4.014, 8.028, 4.257], [-0.023, 2.017, 5.687], [0.043, 6.02, 5.683], [-8.078, 10.04, 5.701], [-8.055, 14.057, 5.702], [-3.942, 6.018, 5.629], [-4.079, 10.019, 5.656], [-1.985, 9.909, 6.898], [-6.086, 9.933, 7.126], [1.958, 2.106, 7.115], [-10.089, 10.189, 7.151], [-1.959, 5.912, 7.106], [-1.986, 2.108, 7.182], [-5.672, 12.023, 8.362], [-1.888, 7.999, 8.332], [1.93, 4.098, 8.536], [-6.129, 7.771, 8.438], [-9.999, 12.19, 8.618], [-2.104, 4.07, 8.679], [-3.934, 8.349, 9.479], [-5.85, 9.97, 9.853], [-6.501, 13.885, 9.756], [-0.075, 4.565, 9.985], [-7.897, 11.913, 9.966], [-3.909, 11.591, 10.216], [3.54, 3.861, 10.353], [-1.204, 8.64, 10.612], [-5.442, 7.168, 11.093], [-2.766, 4.585, 11.136], [-10.212, 12.105, 11.294], [-0.567, 2.313, 11.37], [-8.143, 9.816, 11.404], [-3.545, 9.406, 11.722], [-0.607, 6.485, 11.759], [-8.163, 14.044, 12.028], [-5.99, 11.791, 11.984], [1.441, 4.43, 12.026], [-3.111, 6.851, 12.199], [1.447, 2.035, 12.726], [-5.976, 9.27, 12.601], [-0.991, 4.284, 12.875], [-8.365, 11.707, 12.981], [-3.736, 4.064, 13.484], [-6.174, 6.513, 13.492], [-10.959, 11.328, 13.717], [-1.366, 1.697, 13.765], [-8.62, 8.926, 13.743], [-4.62, 10.472, 14.352], [-2.245, 8.038, 14.252], [2.646, 3.25, 14.534], [-6.996, 12.92, 14.591], [0.21, 5.716, 14.522], [-9.034, 10.892, 15.348], [0.632, 1.261, 15.224], [-1.852, 3.72, 15.252], [-4.223, 6.032, 14.999], [-6.589, 8.42, 15.153], [-8.975, 13.354, 16.099], [0.647, 3.743, 16.017], [-1.822, 6.182, 15.946], [-4.15, 8.487, 15.884], [-6.523, 10.873, 16.012], [-6.286, 13.586, 17.013], [3.358, 4.001, 16.954], [0.897, 6.437, 16.929], [-1.501, 8.825, 16.763], [-3.87, 11.184, 16.837], [-10.251, 12.037, 17.76], [-0.652, 2.46, 17.676], [-3.11, 4.913, 17.66], [-5.422, 7.23, 17.638], [-7.815, 9.618, 17.713], [-8.255, 14.068, 18.518], [1.352, 4.47, 18.454], [-1.078, 6.91, 18.426], [-3.43, 9.254, 18.402], [-5.773, 11.598, 18.477], [-8.262, 11.58, 19.248], [1.307, 1.994, 19.216], [-1.129, 4.441, 19.185], [-3.512, 6.832, 19.257], [-5.862, 9.157, 19.267], [-10.964, 11.317, 20.186], [-1.367, 1.754, 20.122], [-3.819, 4.165, 20.136], [-6.178, 6.541, 20.118], [-8.515, 8.885, 20.185], [-6.964, 12.842, 20.928], [2.59, 3.3, 20.887], [0.176, 5.703, 20.886], [-2.261, 8.142, 20.956], [-4.585, 10.444, 20.982], [-8.988, 10.858, 21.706], [0.601, 1.285, 21.635], [-1.84, 3.711, 21.651], [-4.25, 6.121, 21.719], [-6.586, 8.43, 21.776], [-8.972, 13.348, 22.375], [0.624, 3.739, 22.431], [-1.765, 6.167, 22.441], [-4.167, 8.536, 22.631], [-6.544, 10.904, 22.525], [-6.262, 13.585, 23.369], [3.304, 4.009, 23.299], [0.914, 6.434, 23.334], [-1.526, 8.871, 23.438], [-3.854, 11.187, 23.504], [-10.284, 12.087, 24.068], [-0.626, 2.42, 24.13], [-3.078, 4.91, 24.113], [-5.414, 7.268, 24.38], [-7.822, 9.635, 24.232]]}}, {"contact_face": "(001)", "contact_strains_percent": [0.9, -6.8], "area_angstrom2": 96.7, "formula": "Al48As42Ge40Pd50", "electron_barrier_eV": 1.04, "hole_barrier_eV": 0.95, "interface_energy_J_per_m2": 0.9, "k_mesh": [4, 4, 1], "largest_force_eV_per_angstrom": 0.091, "relaxation_settled": true, "thickest_mixed_layer_angstrom": 0.2, "contact_atoms": 90, "contact_atoms_over_3.6_angstrom_from_the_semiconductors": 56, "structure_from_the_learned_potential": {"lattice_angstrom": [[4.014, 8.028, 0.0], [-8.028, 8.028, 0.0], [-3.398, -1.95, 35.728]], "species": ["Pd", "Pd", "Pd", "Pd", "Pd", "Ge", "Ge", "Ge", "Ge", "Ge", "Ge", "Ge", "Ge", "Ge", "Ge", "Pd", "Pd", "Pd", "Pd", "Pd", "Pd", "Pd", "Pd", "Pd", "Al", "Pd", "Al", "Al", "Al", "Al", "Al", "As", "As", "As", "As", "As", "As", "Al", "Al", "Al", "Al", "Al", "Al", "As", "As", "As", "As", "As", "As", "Al", "Al", "Al", "Al", "Al", "Al", "As", "As", "As", "As", "As", "As", "Al", "Al", "Al", "Al", "Al", "Al", "As", "As", "As", "As", "As", "As", "Al", "Al", "Al", "Al", "Al", "Al", "As", "As", "As", "As", "As", "As", "Al", "Al", "Al", "Al", "Al", "Al", "As", "As", "As", "As", "As", "As", "Al", "Al", "Al", "Al", "Al", "Al", "As", "As", "As", "As", "As", "As", "Al", "Al", "Al", "Al", "Al", "Al", "Pd", "Pd", "Pd", "Pd", "Pd", "Pd", "Pd", "Pd", "Pd", "Pd", "Ge", "Ge", "Ge", "Ge", "Ge", "Ge", "Ge", "Ge", "Ge", "Ge", "Pd", "Pd", "Pd", "Pd", "Pd", "Pd", "Pd", "Pd", "Pd", "Pd", "Ge", "Ge", "Ge", "Ge", "Ge", "Ge", "Ge", "Ge", "Ge", "Ge", "Pd", "Pd", "Pd", "Pd", "Pd", "Pd", "Pd", "Pd", "Pd", "Pd", "Ge", "Ge", "Ge", "Ge", "Ge", "Ge", "Ge", "Ge", "Ge", "Ge", "Pd", "Pd", "Pd", "Pd", "Pd"], "cartesian_positions_angstrom": [[-3.665, 6.053, -14.316], [2.778, 9.229, -14.234], [-0.304, 7.728, -14.17], [-6.058, 10.874, -14.157], [-2.798, 12.553, -14.058], [-1.23, 5.347, -13.538], [-0.428, 11.818, -13.421], [-3.69, 10.212, -13.384], [-6.914, 8.532, -13.41], [2.061, 6.862, -13.209], [-1.936, 2.831, -12.576], [-4.424, 7.704, -12.56], [1.177, 4.379, -12.305], [-1.065, 9.218, -12.226], [-3.575, 13.949, -12.026], [-2.15, 6.932, -12.006], [1.268, 8.552, -11.683], [0.282, 2.098, -11.722], [-4.537, 11.677, -11.66], [-4.956, 5.438, -11.693], [0.204, 11.045, -11.022], [-6.339, 7.824, -11.004], [-0.944, 4.57, -11.002], [-3.283, 9.262, -10.962], [-2.278, 11.517, -10.617], [1.98, 5.976, -10.523], [-0.27, 7.005, -10.364], [-5.823, 10.168, -10.035], [-1.492, 1.904, -9.925], [-2.91, 5.894, -9.86], [-5.483, 6.044, -9.344], [-2.046, 8.126, -8.772], [2.01, 4.158, -8.641], [2.079, 7.845, -8.673], [-2.009, 3.912, -8.558], [-6.032, 8.217, -8.407], [-2.092, 12.022, -8.261], [0.014, 8.053, -7.236], [0.048, 4.045, -7.145], [-3.921, 8.001, -7.121], [-3.999, 3.967, -7.054], [3.963, 7.998, -7.054], [-4.167, 12.051, -7.038], [-0.012, 2.029, -5.703], [-0.011, 6.061, -5.736], [0.016, 9.978, -5.692], [-3.991, 6.007, -5.688], [-4.018, 10.01, -5.676], [-4.024, 14.044, -5.637], [-2.007, 14.048, -4.257], [-6.021, 10.034, -4.257], [2.007, 6.021, -4.257], [-2.007, 2.007, -4.257], [-2.007, 6.021, -4.257], [-2.007, 10.034, -4.257], [-6.021, 8.028, -2.838], [2.007, 4.014, -2.838], [2.007, 8.028, -2.838], [-2.007, 4.014, -2.838], [-2.007, 8.028, -2.838], [-2.007, 12.041, -2.838], [-4.014, 4.014, -1.419], [-4.014, 8.028, -1.419], [-4.014, 12.041, -1.419], [0.0, 0.0, -1.419], [0.0, 4.014, -1.419], [0.0, 8.028, -1.419], [-4.014, 6.021, 0.0], [-4.014, 10.034, 0.0], [-4.014, 14.048, 0.0], [0.0, 2.007, 0.0], [0.0, 6.021, 0.0], [0.0, 10.034, 0.0], [2.007, 10.034, 1.419], [-2.007, 6.021, 1.419], [-2.007, 10.034, 1.419], [-6.021, 6.021, 1.419], [-6.021, 10.034, 1.419], [2.007, 6.021, 1.419], [-2.007, 4.014, 2.838], [-2.007, 8.028, 2.838], [-2.007, 12.041, 2.838], [-6.021, 8.028, 2.838], [2.007, 4.014, 2.838], [2.007, 8.028, 2.838], [0.0, 0.0, 4.257], [0.0, 4.014, 4.257], [0.0, 8.028, 4.257], [-4.014, 4.014, 4.257], [-4.014, 8.028, 4.257], [-4.014, 12.041, 4.257], [0.012, 2.011, 5.671], [0.006, 6.003, 5.69], [-0.031, 10.044, 5.734], [-3.959, 6.016, 5.671], [-3.987, 10.039, 5.678], [-4.043, 14.05, 5.675], [-5.999, 6.074, 7.001], [-5.99, 10.074, 7.065], [-1.98, 1.988, 7.107], [1.991, 6.03, 7.144], [-1.971, 5.964, 7.151], [-2.058, 10.014, 7.199], [1.546, 8.043, 8.491], [-6.258, 8.07, 8.43], [-1.864, 12.164, 8.534], [-2.423, 7.921, 8.585], [-5.681, 12.037, 8.559], [-1.615, 3.946, 8.591], [3.633, 7.77, 9.678], [0.3, 11.624, 9.74], [-3.689, 12.961, 10.118], [-4.586, 7.516, 10.152], [0.699, 4.085, 10.36], [-1.0, 8.482, 10.471], [1.375, 8.423, 11.008], [-1.229, 13.092, 11.025], [-2.467, 6.408, 11.093], [-5.061, 11.17, 11.123], [0.302, 1.714, 11.278], [-1.569, 3.712, 11.304], [-7.027, 7.024, 11.603], [2.361, 5.843, 11.649], [-3.186, 9.023, 11.78], [-0.363, 10.495, 11.831], [-0.091, 6.143, 11.999], [-5.632, 9.048, 12.259], [-2.668, 11.338, 12.363], [-3.433, 4.779, 12.63], [3.091, 8.106, 12.702], [-0.359, 2.888, 13.411], [0.594, 8.906, 13.459], [-5.105, 12.168, 13.421], [-1.877, 13.887, 13.49], [-2.596, 7.405, 13.497], [0.71, 5.061, 14.214], [-1.785, 9.762, 14.292], [-2.725, 3.192, 14.328], [-4.302, 14.456, 14.372], [-4.943, 8.119, 14.388], [-3.004, 12.149, 14.974], [2.77, 9.013, 15.06], [-3.794, 5.699, 15.039], [-6.337, 10.505, 14.938], [-0.611, 7.326, 15.011], [-0.702, 11.442, 15.816], [-7.036, 8.183, 15.797], [-1.421, 4.989, 15.698], [-3.889, 9.895, 15.742], [1.739, 6.718, 15.807], [-1.381, 8.874, 16.762], [-3.754, 13.647, 16.819], [-2.148, 2.459, 16.819], [-4.556, 7.281, 16.817], [1.024, 4.088, 16.693], [0.964, 8.193, 17.571], [-1.368, 13.021, 17.57], [0.264, 1.774, 17.553], [-2.206, 6.543, 17.505], [-4.717, 11.354, 17.534], [-0.221, 10.588, 18.298], [-6.619, 7.368, 18.32], [-0.978, 4.151, 18.292], [-3.412, 8.99, 18.279], [2.181, 5.774, 18.272], [-2.601, 11.312, 18.982], [3.051, 8.102, 19.016], [-3.326, 4.85, 19.064], [-5.77, 9.67, 19.114], [-0.169, 6.446, 19.048], [0.572, 9.048, 20.069], [-1.792, 13.873, 20.097], [-0.198, 2.578, 20.078], [-2.651, 7.413, 20.007], [-5.136, 12.262, 20.056], [-1.812, 9.72, 20.711], [-4.214, 14.578, 20.75], [-2.506, 3.355, 20.848], [-4.996, 8.157, 20.901], [0.563, 4.882, 20.83]]}, "structure_relaxed_in_r2scan": {"lattice_angstrom": [[4.014, 8.028, 0.0], [-8.028, 8.028, 0.0], [-3.379, -1.945, 35.779]], "species": ["Pd", "Pd", "Pd", "Pd", "Pd", "Ge", "Ge", "Ge", "Ge", "Ge", "Ge", "Ge", "Ge", "Ge", "Ge", "Pd", "Pd", "Pd", "Pd", "Pd", "Pd", "Pd", "Pd", "Pd", "Al", "Pd", "Al", "Al", "Al", "Al", "Al", "As", "As", "As", "As", "As", "As", "Al", "Al", "Al", "Al", "Al", "Al", "As", "As", "As", "As", "As", "As", "Al", "Al", "Al", "Al", "Al", "Al", "As", "As", "As", "As", "As", "As", "Al", "Al", "Al", "Al", "Al", "Al", "As", "As", "As", "As", "As", "As", "Al", "Al", "Al", "Al", "Al", "Al", "As", "As", "As", "As", "As", "As", "Al", "Al", "Al", "Al", "Al", "Al", "As", "As", "As", "As", "As", "As", "Al", "Al", "Al", "Al", "Al", "Al", "As", "As", "As", "As", "As", "As", "Al", "Al", "Al", "Al", "Al", "Al", "Pd", "Pd", "Pd", "Pd", "Pd", "Pd", "Pd", "Pd", "Pd", "Pd", "Ge", "Ge", "Ge", "Ge", "Ge", "Ge", "Ge", "Ge", "Ge", "Ge", "Pd", "Pd", "Pd", "Pd", "Pd", "Pd", "Pd", "Pd", "Pd", "Pd", "Ge", "Ge", "Ge", "Ge", "Ge", "Ge", "Ge", "Ge", "Ge", "Ge", "Pd", "Pd", "Pd", "Pd", "Pd", "Pd", "Pd", "Pd", "Pd", "Pd", "Ge", "Ge", "Ge", "Ge", "Ge", "Ge", "Ge", "Ge", "Ge", "Ge", "Pd", "Pd", "Pd", "Pd", "Pd"], "cartesian_positions_angstrom": [[-3.643, 6.073, -14.349], [2.812, 9.248, -14.283], [-0.392, 7.717, -14.209], [-6.06, 10.903, -14.164], [-2.845, 12.552, -14.073], [-1.256, 5.317, -13.547], [-0.436, 11.838, -13.422], [-3.694, 10.221, -13.386], [-6.927, 8.554, -13.394], [2.047, 6.868, -13.266], [-1.91, 2.801, -12.579], [-4.431, 7.691, -12.571], [1.185, 4.413, -12.286], [-1.079, 9.188, -12.234], [-3.594, 13.953, -12.024], [-2.171, 6.897, -12.018], [1.263, 8.523, -11.719], [0.332, 2.119, -11.685], [-4.546, 11.677, -11.642], [-4.945, 5.438, -11.658], [0.205, 11.024, -11.046], [-6.331, 7.829, -10.988], [-0.968, 4.562, -10.988], [-3.311, 9.26, -10.98], [-2.263, 11.484, -10.61], [1.98, 6.005, -10.454], [-0.282, 6.995, -10.393], [-5.75, 10.138, -9.994], [-1.52, 1.901, -9.957], [-2.874, 5.9, -9.845], [-5.515, 6.042, -9.342], [-2.071, 8.137, -8.753], [2.029, 4.147, -8.636], [2.071, 7.88, -8.647], [-1.985, 3.9, -8.548], [-6.04, 8.217, -8.368], [-2.067, 12.01, -8.246], [-0.005, 8.063, -7.232], [0.062, 4.048, -7.146], [-3.922, 8.012, -7.1], [-3.974, 3.977, -7.06], [3.956, 7.986, -7.05], [-4.15, 12.054, -7.042], [-0.01, 2.031, -5.697], [-0.009, 6.067, -5.732], [0.012, 9.989, -5.684], [-3.989, 6.009, -5.679], [-4.021, 10.016, -5.664], [-4.022, 14.039, -5.627], [-2.007, 14.048, -4.257], [-6.021, 10.034, -4.257], [2.007, 6.021, -4.257], [-2.007, 2.007, -4.257], [-2.007, 6.021, -4.257], [-2.007, 10.034, -4.257], [-6.021, 8.028, -2.838], [2.007, 4.014, -2.838], [2.007, 8.028, -2.838], [-2.007, 4.014, -2.838], [-2.007, 8.028, -2.838], [-2.007, 12.041, -2.838], [-4.014, 4.014, -1.419], [-4.014, 8.028, -1.419], [-4.014, 12.041, -1.419], [0.0, 0.0, -1.419], [0.0, 4.014, -1.419], [0.0, 8.028, -1.419], [-4.014, 6.021, 0.0], [-4.014, 10.034, 0.0], [-4.014, 14.048, 0.0], [0.0, 2.007, 0.0], [0.0, 6.021, 0.0], [0.0, 10.034, 0.0], [2.007, 10.034, 1.419], [-2.007, 6.021, 1.419], [-2.007, 10.034, 1.419], [-6.021, 6.021, 1.419], [-6.021, 10.034, 1.419], [2.007, 6.021, 1.419], [-2.007, 4.014, 2.838], [-2.007, 8.028, 2.838], [-2.007, 12.041, 2.838], [-6.021, 8.028, 2.838], [2.007, 4.014, 2.838], [2.007, 8.028, 2.838], [0.0, 0.0, 4.257], [0.0, 4.014, 4.257], [0.0, 8.028, 4.257], [-4.014, 4.014, 4.257], [-4.014, 8.028, 4.257], [-4.014, 12.041, 4.257], [0.023, 2.011, 5.653], [0.024, 6.003, 5.688], [-0.034, 10.041, 5.729], [-3.939, 6.016, 5.657], [-3.966, 10.038, 5.676], [-4.033, 14.045, 5.664], [-5.978, 6.061, 6.984], [-5.975, 10.069, 7.055], [-1.972, 1.976, 7.075], [2.014, 6.022, 7.151], [-1.953, 5.963, 7.152], [-2.048, 9.996, 7.227], [1.595, 8.042, 8.449], [-6.217, 8.058, 8.386], [-1.831, 12.16, 8.521], [-2.412, 7.896, 8.593], [-5.645, 12.033, 8.533], [-1.622, 3.924, 8.537], [3.687, 7.806, 9.657], [0.301, 11.597, 9.751], [-3.684, 12.951, 10.123], [-4.605, 7.528, 10.165], [0.642, 4.052, 10.258], [-0.935, 8.402, 10.484], [1.428, 8.538, 10.935], [-1.248, 13.097, 11.004], [-2.458, 6.398, 11.068], [-5.11, 11.186, 11.097], [0.328, 1.717, 11.275], [-1.601, 3.654, 11.251], [-7.019, 7.035, 11.578], [2.348, 5.901, 11.552], [-3.135, 9.028, 11.733], [-0.415, 10.482, 11.831], [-0.125, 5.896, 12.011], [-5.582, 9.05, 12.242], [-2.717, 11.352, 12.38], [-3.431, 4.753, 12.604], [3.078, 8.109, 12.683], [-0.397, 2.885, 13.402], [0.597, 8.895, 13.432], [-5.183, 12.25, 13.381], [-1.9, 13.888, 13.479], [-2.595, 7.416, 13.481], [0.617, 5.014, 14.303], [-1.787, 9.763, 14.299], [-2.78, 3.184, 14.333], [-4.26, 14.505, 14.38], [-4.99, 8.103, 14.404], [-3.086, 12.127, 14.945], [2.696, 8.988, 15.081], [-3.789, 5.702, 15.013], [-6.292, 10.538, 14.956], [-0.616, 7.342, 15.027], [-0.755, 11.457, 15.814], [-7.059, 8.242, 15.808], [-1.458, 4.987, 15.724], [-3.892, 9.87, 15.74], [1.736, 6.674, 15.821], [-1.373, 8.854, 16.789], [-3.771, 13.673, 16.799], [-2.171, 2.482, 16.806], [-4.576, 7.281, 16.809], [1.052, 4.076, 16.747], [0.999, 8.194, 17.578], [-1.389, 13.018, 17.567], [0.199, 1.768, 17.566], [-2.246, 6.533, 17.516], [-4.651, 11.375, 17.528], [-0.228, 10.578, 18.31], [-6.63, 7.376, 18.343], [-0.996, 4.157, 18.32], [-3.429, 8.97, 18.311], [2.208, 5.773, 18.323], [-2.592, 11.306, 19.01], [3.044, 8.106, 19.072], [-3.357, 4.855, 19.091], [-5.777, 9.693, 19.111], [-0.163, 6.448, 19.046], [0.579, 9.07, 20.078], [-1.811, 13.921, 20.117], [-0.2, 2.608, 20.103], [-2.65, 7.405, 20.046], [-5.103, 12.242, 20.077], [-1.825, 9.718, 20.731], [-4.221, 14.585, 20.802], [-2.527, 3.361, 20.868], [-4.976, 8.199, 20.911], [0.613, 4.914, 20.846]]}}], "notes_on_the_results": {"notes": ["the chemical potentials given are in the middle of the range that the two crystals allow; the search could add or remove atoms at those, as if from a reservoir, and the interface energy includes what that gained; had the two crystals been their only source, with pure elements left over, the same cells would give about 1.6 J/m², or less if those elements reacted in turn"]}, "run_times": ["structure search with the learned potential PET-MAD, 4 runs (140 to 204 atoms): 753 to 1,191 s each on 16 vCPUs (AMD EPYC).", "r²SCAN relaxation in our DFT code, 2 runs (146 to 180 atoms): 240 to 269 s each on 16 vCPUs (AMD EPYC).", "r²SCAN single point in our DFT code (146 atoms): 665 s on 16 vCPUs (AMD EPYC).", "r²SCAN relaxation in our DFT code (204 atoms): 519 s on 60 vCPUs (AMD EPYC).", "r²SCAN single point in our DFT code, 2 runs (180 to 204 atoms): 197 to 246 s each on 60 vCPUs (AMD EPYC)."]}